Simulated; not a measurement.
{"formula": "Ba2YCu3O6F", "space_group": "Pmmm", "property": "magnetic ground state among collinear orders", "method": {"name": "r²SCAN+U (U = 3 eV on Cu)", "program": "dft", "known_error": "It can choose the wrong order, or give one to a crystal that really has none, and on three antiferromagnets of divalent Cu in our tests, r²SCAN with a U made the strongest coupling 1.3 to 1.9 times the measured one. Its competing phases and elements may have used any of our builds. Put on one zero, their energies agreed within 0.13 meV per atom in nine of ten, but about one magnetic run in fifty ended in another state."}, "notes": ["The moments are spins alone, and a site's is that within a sphere whose radius is about 0.4 of its atom's shortest bond.", "A label such as Cu1 counts that element's sites, in the structure's order.", "In our tests on ten oxides and oxychlorides of divalent Cu, the gap in r²SCAN with a U missed measured ones by 0.4 eV on average, and was from 1.0 too narrow to 0.4 too wide."], "caution": "Some of these results are doubtful; see the notes after them.", "values": {"magnetic_order": "antiferromagnetic", "kind_of_order_is_decided_in_this_method": true, "net_moment_μB_per_formula_unit": 0.0, "site_moments_μB": {"Cu1": [0.59, -0.59], "Cu2": [0.59, -0.59], "O3": [0.04, -0.04]}, "list_of_orders": [{"order": "the ground state's order (spins opposed in all of the Cu2–Cu2 pairs at 3.44 Å, all of the Cu1–Cu1 pairs at 3.79 Å, all of the Cu2–Cu2 pairs at 3.79 Å, all of the Cu1–Cu1 pairs at 3.98 Å, all of the Cu2–Cu2 pairs at 3.98 Å and none of the Cu1–Cu2 pairs at 4.19 Å)", "energy_meV_per_magnetic_atom": -112}, {"order": "spins opposed in none of the Cu2–Cu2 pairs at 3.44 Å, all of the Cu1–Cu1 pairs at 3.79 Å, all of the Cu2–Cu2 pairs at 3.79 Å, all of the Cu1–Cu1 pairs at 3.98 Å, all of the Cu2–Cu2 pairs at 3.98 Å and none of the Cu1–Cu2 pairs at 4.19 Å", "energy_meV_per_magnetic_atom": -109}, {"order": "spins opposed in all of the Cu2–Cu2 pairs at 3.44 Å, all of the Cu1–Cu1 pairs at 3.79 Å, all of the Cu2–Cu2 pairs at 3.79 Å, all of the Cu1–Cu1 pairs at 3.98 Å, all of the Cu2–Cu2 pairs at 3.98 Å and all of the Cu1–Cu2 pairs at 4.19 Å", "energy_meV_per_magnetic_atom": -108}, {"order": "parallel spins", "energy_meV_per_magnetic_atom": 0}]}, "structure": {"cell": {"a": 3.808, "b": 3.944, "c": 11.876}, "sites": [["Ba", "2q", 0, 0, 0.3037], ["Y", "1a", 0, 0, 0], ["Cu", "1h", 0.5, 0.5, 0.5], ["Cu", "2t", 0.5, 0.5, 0.1385], ["O", "2r", 0, 0.5, 0.1191], ["O", "2s", 0.5, 0, 0.1212], ["O", "2t", 0.5, 0.5, 0.3436], ["F", "1d", 0.5, 0, 0.5]], "relaxed_in": "r²SCAN+U (U = 3 eV on Cu)", "starting_structure": "a calculated one from the Alexandria database"}, "ground_state": {"method": "r²SCAN+U", "program": "dft", "energy_above_hull_meV_per_atom": 64}, "notes_on_the_results": {"notes": ["By their coarse meshes of k-points, the list's energies can be several meV off.", "Spins are opposed in all of the Cu2–Cu2 pairs at 3.29 Å and in all of the Cu1–Cu1 pairs at 3.81 Å. The pairs that O or F bridges at over 140° are Cu–O–Cu at 3.81 Å (166°) and 3.94 Å (168°), all opposed; Cu–F–Cu at 3.94 Å (180°), all opposed; and Cu–O–Cu at 4.29 Å (180°), all parallel.", "This is the lowest state found from 18 collinear starts. The list's distances and energies, per Cu, are from rougher runs with fewer k-points, on the structure relaxed from parallel spins. With the two compared states relaxed and with the full k-points, this state lies 135 meV per Cu below parallel spins. The list leaves out further states, from −105 up. In the list, the state at 0 is a metal.", "The electrons with a U may settle in several states, and this is the lowest that a search found in this cell."]}}